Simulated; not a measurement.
{"formula": "Ba2Co2Ge2C", "space_group": "P-1", "property": "Bader charges", "method": {"name": "r²SCAN, with Bader's analysis of the density", "program": "our DFT code", "known_error": "In our tests on over 100 crystals, our DFT code's and VASP's mean charges of an element differed by 0.01 e in the median, and by about 0.3 e at most, in perchlorates, where our DFT code's match a calculation with all the electrons."}, "notes": ["A Bader charge is not an oxidation state: in a salt it's usually smaller, and in an alloy it also counts how the atoms share the space.", "Our own script averages the atoms' charges, and gives any maximum of the density on a bond between two like atoms of a non-metal or metalloid to those atoms.", "Electrons between the atoms, as in an electride, count as an atom's unless the density has a maximum there.", "The remaining notes are on the crystal's structure and ground state.", "r²SCAN puts the magnetic metals Cr, Fe and Co too low in energy beside many of their compounds, so one that has been made can seem unstable, most of all where that element is among its competing phases."], "structure": {"cell": {"a": 4.239, "b": 6.055, "c": 6.54, "alpha": 97.33, "beta": 106.16, "gamma": 105.52}, "sites": [["Ba", "2i", 0.2519, 0.8032, 0.6792], ["Co", "2i", 0.0486, 0.2678, 0.9282], ["Ge", "2i", 0.4425, 0.6209, 0.1771], ["C", "1a", 0, 0, 0]], "relaxed_in": "r²SCAN", "starting_structure": "a calculated one from the Alexandria database"}, "values": {"mean_charges_e": {"Ba": 1.25, "Co": -0.15, "Ge": -0.59, "C": -1.01}, "mean_basin_volumes_Å3": {"Ba": 27.5, "Co": 15.6, "Ge": 25.6, "C": 14.2}}, "ground_state": {"method": "r²SCAN", "program": "our DFT code", "energy_above_hull_meV_per_atom": 120, "magnetic_order": "none"}, "run_times": {"this_property": ["Our DFT code, r²SCAN single point with Bader charges (7 atoms, 672 k-points): 22 s on 16 vCPUs (AMD EPYC)."]}}